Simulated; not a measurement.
{"formula": "VNi14Zn", "space_group": "P4/mmm", "property": "relaxed structure and formation energy", "method": {"name": "r²SCAN", "program": "dft", "known_error": "On magnetic metals in our tests, it missed measured formation enthalpies by 0.08 eV per atom and volumes by 2% on average. Its competing phases and elements may have used any of our builds. Put on one zero, their energies agreed within 0.13 meV per atom in nine of ten, but about one magnetic run in fifty ended in another state."}, "notes": ["A learned potential took the relaxation's first steps, and DFT finished it. No distortion of lower symmetry was looked for, except any that an order of spins or orbitals brings, so the crystal may be unstable against one.", "The hull is built from a list of measured and predicted phases of these elements, in the same method. Most of those were relaxed by a learned potential and then loosely by DFT, which in a few left the potential's cell as it was.", "In our tests the cohesive energies of 22 transition metals missed by 0.4 eV per atom on average, and a compound carries its elements' errors in proportion.", "The states at the Fermi level are averaged over about 0.1 eV.", "A label such as Ni1 counts that element's sites, in the structure's order.", "The formation energy is relative to bcc V, ferromagnetic fcc Ni and hcp Zn.", "Our list of phases has no other structure of this formula, so none was compared.", "r²SCAN can give a metal moments that are too large, or that the real one lacks, and can choose the wrong order."], "structure": {"cell": {"a": 4.958, "c": 6.99}, "sites": [["V", "1a", 0, 0, 0], ["Ni", "1b", 0, 0, 0.5], ["Ni", "1d", 0.5, 0.5, 0.5], ["Ni", "2e", 0, 0.5, 0.5], ["Ni", "2f", 0, 0.5, 0], ["Ni", "8r", 0.2483, 0.2483, 0.253], ["Zn", "1c", 0.5, 0.5, 0]], "relaxed_in": "r²SCAN", "before_relaxation": {"source": "a calculated one from the Alexandria database", "space_group": "P4/mmm", "cell": {"a": 5.021, "c": 7.044}, "sites": [["V", "1a", 0, 0, 0], ["Ni", "1b", 0, 0, 0.5], ["Ni", "1d", 0.5, 0.5, 0.5], ["Ni", "2e", 0, 0.5, 0.5], ["Ni", "2f", 0, 0.5, 0], ["Ni", "8r", 0.2477, 0.2477, 0.2522], ["Zn", "1c", 0.5, 0.5, 0]]}}, "values": {"formation_energy_eV_per_atom": -0.065, "energy_above_hull_meV_per_atom": 37, "cohesive_energy_eV_per_atom": 4.52, "band_gap_eV": 0.0, "states_at_fermi_level_per_eV_per_atom": 1.01, "unenhanced_sommerfeld_coefficient_mJ_per_K2_per_mol_of_atoms": 2.38, "density_g_per_cm3": 9.06, "volume_Å3_per_atom": 10.74, "magnetic_order": "ferrimagnetic", "kind_of_order_is_decided_in_this_method": true, "net_moment_μB_per_formula_unit": 7.04, "dimensions_of_bonding": 3, "is_polar": false, "nearest_neighbours_Å": {"Ni–Ni": 2.45, "Ni–Zn": 2.48, "V–Ni": 2.48}, "neighbours": {"V": "12 Ni at 2.48 Å [cuboctahedron]", "Ni1, Ni2 and Ni3": "12 Ni at 2.45 to 2.48 Å [cuboctahedron]", "Ni4": "2 V at 2.48 Å, 2 Zn at 2.48 Å and 8 Ni at 2.49 Å [cuboctahedron]", "Ni5": "10 Ni at 2.45 to 2.50 Å, 1 V at 2.48 Å and 1 Zn at 2.50 Å [cuboctahedron]", "Zn": "12 Ni (4 at 2.48 and 8 at 2.50 Å) [cuboctahedron]"}, "shortest_distances_of_other_pairs_Å": {"V–Zn": 3.51}, "lowest_mixture_of_other_formulas": [{"formula": "VNi6Zn", "space_group": "P4/mmm", "share_of_atoms": 0.5, "formation_energy_eV_per_atom": -0.205, "structure_is_from": "Alexandria"}, {"formula": "Ni", "share_of_atoms": 0.5}], "energy_above_that_mixture_meV_per_atom": 37}, "run_times": {"relaxation_and_ground_state": ["The learned potential PET-OMat, first guess at the structure, which DFT may not use (16 atoms): 11 s on 4 vCPUs (AMD EPYC).", "r²SCAN single point (16 atoms, 64 k-points, spin-polarised): 96 s on 4 vCPUs (Intel Xeon).", "r²SCAN relaxation (16 atoms, 216 k-points, spin-polarised, 5 steps): 12 s on 16 vCPUs (AMD EPYC).", "r²SCAN single point, 25 runs (16 atoms, 245 k-points, light settings): from 25 s to 94 s (spin-polarised) on 4 vCPUs (Intel Xeon), summing to 20 min.", "r²SCAN single point, 48 runs (16 atoms, spin-polarised): from 11 s to 1.8 min (both of those: 245 k-points, light settings) on 16 vCPUs, summing to 20 min.", "r²SCAN single point with band energies (16 atoms, 1,200 k-points, bands at 144 k-points, spin-polarised): 79 s on 16 vCPUs (Intel Xeon).", "Together these used 7.0 vCPU-hours."]}}